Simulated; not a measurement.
{"series": "Films of Ti2N (space group P4_2/mnm) with diffuse faces", "what_changes": "the face and the current's direction", "about": "These values are gathered from the members' own records, and the series may have further members that aren't given here. A pair of members is compared in the methods that have both. The methods disagree on it if two put it in opposite orders, each by more than any stated margin, and it's otherwise too close to tell if one is within that margin. Signs are counted likewise. A percentage is null where the mean size is within the margin. Agreement between methods doesn't show that they're right.", "quantities": [{"quantity": "the resistivity at 10 nm and 295 K, in µΩ cm", "methods_and_checks": ["Plane-wave PAW DFT, on perfect crystals, each at its functional's own 0 K lattice. Each film or square line is a flawless single crystal at 295 K, with the bulk's bands, and with walls that are assumed to scatter every electron diffusely. Grain boundaries, liners, surface states and confinement are left out, so the narrowest widths only show that model's limit. It's solved in the relaxation-time approximation, in which each state takes the transport time of the nearest patch of the Fermi surface in the bulk's full Boltzmann solution for scattering by phonons. A mean is over 192 evenly spread orientations, as for long grains in series. This model passed its lab check on elemental metals' films. With diffuse faces the main method differed from 16 measured rises in resistivity of thin single-crystal films, of 6 elemental metals and nearly all from one laboratory, by 39% on average (12 too low), where our limit for passing is 50%, and gave about half of the one magnet's. It differed from 12 less certain values by a factor of 1.5 on average. An earlier study of this model missed a stricter limit on more films. Lines are unchecked. No compound has a firm check. The indices count a conventional cell whose a, b and c are 4.93, 4.93 and 3.02 Å."], "members": [{"member": "(001), with the current along [100]", "r²SCAN": 49.3, "PBEsol": 42.1, "RPBE": 50.0}, {"member": "(001), with the current at right angles to [100]", "r²SCAN": 49.3, "PBEsol": 42.1, "RPBE": 50.0}, {"member": "(100), with the current along [001]", "r²SCAN": 15.1, "PBEsol": 14.1, "RPBE": 16.3}, {"member": "(100), with the current at right angles to [001]", "r²SCAN": 45.5, "PBEsol": 38.9, "RPBE": 46.5}, {"member": "(110), with the current along [001]", "r²SCAN": 15.1, "PBEsol": 14.2, "RPBE": 16.3}, {"member": "(110), with the current at right angles to [001]", "r²SCAN": 46.2, "PBEsol": 39.0, "RPBE": 46.9}, {"member": "(101), with the current along [010]", "r²SCAN": 48.7, "PBEsol": 41.6, "RPBE": 49.4}, {"member": "(101), with the current at right angles to [010]", "r²SCAN": 41.1, "PBEsol": 35.4, "RPBE": 41.8}, {"member": "(111), with the current along [10-1]", "r²SCAN": 40.6, "PBEsol": 34.9, "RPBE": 41.3}, {"member": "(111), with the current at right angles to [10-1]", "r²SCAN": 44.0, "PBEsol": 37.7, "RPBE": 44.7}], "agreement": {"margin": 0.4, "all methods": {"on_each_member's_sign": {"agree": 10, "disagree": 0}, "on_each_pair's_order": {"agree": 42, "disagree": 0, "too_close_to_tell": 3}}, "PBEsol against r²SCAN": {"on_each_member's_sign": {"agree": 10, "disagree": 0}, "on_each_pair's_order": {"agree": 42, "disagree": 0, "too_close_to_tell": 3}, "mean_difference": -5.49, "mean_absolute_difference_as_percent_of_the_mean_size": 13.9, "mean_absolute_difference_in_changes_between_members_as_percent_of_their_mean_size": 18.5}, "RPBE against r²SCAN": {"on_each_member's_sign": {"agree": 10, "disagree": 0}, "on_each_pair's_order": {"agree": 42, "disagree": 0, "too_close_to_tell": 3}, "mean_difference": 0.83, "mean_absolute_difference_as_percent_of_the_mean_size": 2.1, "mean_absolute_difference_in_changes_between_members_as_percent_of_their_mean_size": 1.6}}}]}